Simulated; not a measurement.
{"formula": "Rb2SrNb6Cl18", "space_group": "R-3", "property": "electric field gradients and quadrupole couplings", "method": {"name": "r²SCAN+rVV10", "program": "dft", "known_error": "In our tests on 74 crystals, 83 quadrupole couplings of various elements lay typically 10% from the measured ones, and within 25% four times in five, though small ones can be far off."}, "notes": ["The gradients are for atoms at rest. Vzz is the tensor's principal value of largest size. A coupling is the size of eQVzz/h, for the isotope's tabulated quadrupole moment Q (Stone, IAEA, INDC(NDS)-0833, 2021). A site's number counts its element's sites in the structure's order.", "The remaining notes are on the crystal's structure and ground state.", "The gap of a halide in r²SCAN+rVV10 is typically 25 to 35% too narrow, by our tests."], "structure": {"cell": {"a": 9.348, "c": 25.963}, "sites": [["Rb", "6c", 0, 0, 0.2777], ["Sr", "3a", 0, 0, 0], ["Nb", "18f", 0.031, 0.1938, 0.5457], ["Cl", "18f", 0.0364, 0.2281, 0.3913], ["Cl", "18f", 0.0406, 0.2714, 0.9369], ["Cl", "18f", 0.0678, 0.2467, 0.1664]], "relaxed_in": "r²SCAN+rVV10", "starting_structure": "a guess, made by putting other elements into another crystal's structure, and relaxing or resizing it with learned potentials"}, "values": {"sites": {"Rb": {"Vzz_1e21_V_per_m2": 2.02, "asymmetry": 0.0, "isotope": "87Rb", "quadrupole_coupling_size_MHz": 6.51, "highest_NQR_line_MHz": 3.26}, "Sr": {"Vzz_1e21_V_per_m2": -0.26, "asymmetry": 0.0, "isotope": "87Sr", "quadrupole_coupling_size_MHz": 1.88, "highest_NQR_line_MHz": 0.314}, "Nb": {"Vzz_1e21_V_per_m2": -8.51, "asymmetry": 0.03, "isotope": "93Nb", "quadrupole_coupling_size_MHz": 65.8, "highest_NQR_line_MHz": 11.0}, "Cl1": {"Vzz_1e21_V_per_m2": -7.56, "asymmetry": 0.76, "Vzz_axis": "at 89° to its shortest bond (to Nb)", "isotope": "35Cl", "quadrupole_coupling_size_MHz": 14.9, "highest_NQR_line_MHz": 8.16}, "Cl2": {"Vzz_1e21_V_per_m2": 10.1, "asymmetry": 0.36, "Vzz_axis": "towards a neighbouring Nb", "isotope": "35Cl", "quadrupole_coupling_size_MHz": 20.0, "highest_NQR_line_MHz": 10.2}, "Cl3": {"Vzz_1e21_V_per_m2": -8.34, "asymmetry": 0.68, "Vzz_axis": "at 87° to its shortest bond (to Nb)", "isotope": "35Cl", "quadrupole_coupling_size_MHz": 16.5, "highest_NQR_line_MHz": 8.85}}}, "ground_state": {"method": "r²SCAN+rVV10", "program": "dft", "energy_above_hull_meV_per_atom": 0, "magnetic_order": "none"}, "notes_on_the_results": {"notes": ["By Löwdin's projections, Cl1's p orbital along the axis of Vzz holds 1.88 electrons, and the two across it 1.73 each on average; Cl2's p orbital along the axis of Vzz holds 1.74 electrons, and the two across it 1.91 each on average; Cl3's p orbital along the axis of Vzz holds 1.87 electrons, and the two across it 1.72 each on average. These counts move charge from anions to cations, so they compare only between sites with like neighbours, and to about 0.03 electron. In our tests an imbalance of under 0.2 electron followed the gradient poorly."]}, "run_times": {"this_property": ["r²SCAN+rVV10 single point with electric field gradients (27 atoms, 4×4×4 k-mesh): 25 s on 16 vCPUs (Intel Xeon).", "r²SCAN+rVV10 single point (27 atoms, 4×4×4 k-mesh): 23 s on 16 vCPUs (Intel Xeon).", "Together these used 13 vCPU-minutes."]}}